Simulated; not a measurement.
{"material": "amorphous Ge₃₆P₇Se₅₁S₆", "nominal_atomic_percent": {"Ge": 36.0, "P": 7.0, "S": 6.0, "Se": 51.0}, "how_its_cells_were_made": "A learned potential (a NEP) cooled 6 melts of about 100 atoms (starting temperature 1200 K) at 0.7 K/ps, under 0.3 GPa, and another, PET-MAD, annealed them. VASP, in r²SCAN+rVV10 without spin, then relaxed each glass's atoms and volume at 0 K. The melts were cooled under a load, which was chosen to bring six trial glasses near their measured densities. So fast a quench leaves more disorder than a real glass has, and the composition may really crystallise or unmix.", "cell": "Number 1 of 6. One cell's values scatter about the glass's.", "atoms_in_the_cell": {"Ge": 35, "P": 6, "S": 6, "Se": 50}, "structure": {"method": "A learned potential's quench, last relaxed in r²SCAN+rVV10 by our DFT code.", "cubic_cell_side_angstrom": 13.852, "positions_angstrom": {"Ge": [[3.92, 3.06, 11.19], [1.36, 9.0, 0.02], [13.79, 0.86, 1.89], [11.38, 4.26, 4.34], [13.07, 2.31, 12.32], [2.83, 2.55, 8.08], [11.39, 0.71, 8.76], [11.01, 5.8, 11.5], [12.39, 7.35, 2.03], [9.12, 5.19, 12.92], [2.72, 13.28, 6.06], [3.48, 6.69, 6.11], [11.99, 7.26, 8.75], [13.2, 4.3, 1.48], [8.22, 11.17, 4.46], [10.87, 8.55, 5.43], [9.3, 5.5, 4.85], [0.0, 12.35, 13.03], [1.4, 8.85, 3.66], [12.3, 3.84, 6.65], [0.97, 2.46, 4.47], [8.76, 6.16, 2.53], [4.29, 12.18, 8.84], [7.63, 11.39, 11.66], [13.29, 6.43, 12.05], [9.8, 0.35, 2.01], [5.39, 4.67, 7.87], [10.09, 12.65, 6.81], [6.54, 5.53, 11.27], [5.91, 4.6, 3.87], [7.06, 2.98, 0.44], [4.33, 10.13, 12.15], [11.25, 12.31, 11.49], [6.48, 10.89, 1.42], [3.8, 10.06, 6.17]], "P": [[7.52, 1.34, 4.46], [10.99, 5.19, 8.13], [10.38, 10.43, 3.9], [5.23, 13.39, 12.61], [2.78, 10.71, 4.11], [7.77, 13.25, 3.25]], "S": [[12.16, 2.21, 0.72], [11.82, 12.43, 8.22], [1.26, 11.83, 5.1], [9.41, 1.94, 3.83], [13.02, 1.27, 4.2], [11.46, 4.2, 9.94]], "Se": [[1.0, 0.6, 12.71], [4.53, 1.62, 13.1], [11.6, 12.2, 13.84], [8.38, 10.95, 0.02], [9.39, 0.98, 7.5], [6.38, 6.22, 2.23], [3.17, 5.77, 8.27], [7.63, 7.02, 12.8], [7.38, 4.36, 5.7], [2.84, 10.18, 8.32], [6.01, 2.37, 2.9], [13.11, 9.61, 3.04], [13.17, 1.98, 7.92], [8.89, 7.5, 6.12], [12.98, 8.55, 13.19], [11.27, 12.31, 4.74], [3.09, 1.34, 4.76], [2.54, 8.64, 11.79], [0.8, 4.23, 6.03], [1.52, 11.28, 0.66], [4.92, 12.28, 6.08], [12.17, 9.2, 7.36], [5.77, 12.98, 2.3], [5.25, 2.53, 9.3], [9.55, 11.1, 10.33], [3.43, 12.3, 11.59], [1.76, 3.0, 10.31], [6.19, 9.7, 10.74], [6.78, 9.62, 3.41], [0.77, 4.86, 13.23], [2.14, 7.53, 1.79], [9.42, 4.21, 1.22], [10.92, 0.81, 11.13], [9.93, 7.96, 1.56], [8.2, 11.21, 6.87], [5.31, 8.21, 6.0], [6.85, 6.25, 9.09], [10.33, 7.75, 10.41], [0.25, 6.91, 9.84], [8.39, 0.98, 0.12], [13.39, 11.55, 10.81], [3.63, 5.02, 4.37], [7.93, 3.57, 11.59], [2.26, 13.78, 8.33], [4.36, 5.2, 12.13], [1.38, 7.73, 5.8], [6.83, 13.55, 11.01], [1.48, 2.99, 2.15], [12.21, 6.67, 4.56], [4.73, 9.59, 0.56]]}}, "density": {"method": "The volume that VASP's r²SCAN+rVV10 gave after the learned potential's quench.", "known_error": "It was about 4% under the measured density in 32 chalcogenide glasses and films.", "g_per_cm3": 4.29}, "thermal_conductivity": {"method": "Calculated by the harmonic theory of Allen and Feldman, in r²SCAN+rVV10 without spin, by our plane-wave PAW DFT code. That relaxed the cell's atoms again at its volume, to 0.003 eV/Å, and found its force constants by perturbation theory, at 300 eV and Γ. They were interpolated to 4×4×4 wavevectors, with the long-ranged forces of the Born charges. A mode's diffusivity sums its couplings to the others by the heat flux, and we gave that sum's delta function a Gaussian's standard deviation of 0.47 meV, which is four spacings of the lower half of the modes. The modes have Bose–Einstein statistics, and the structure is frozen at every temperature. Anharmonicity, the long free paths of sound waves, any electrons' heat and a film's interfaces are left out.", "known_error": "It usually reads low, and it failed its check on changes. For about 35 chalcogenide glasses and films at room temperature, it gave a median of about 0.75 of the measured value, and 0.6 to 1.15 for eight in ten. Most bulk selenides read about 0.7, as did Ge₂Sb₂Te₅, the best-measured film, while one laboratory's films and two Te-rich glasses mostly read high. It followed the changes among bulk Ge–Ga–Se glasses, but among like tellurides it did worse than assuming none. Other temperatures are unchecked, and many such glasses soften or crystallise below 600 K.", "at_300_k_w_per_m_k": 0.186, "along_x_y_and_z_at_300_k_w_per_m_k": [0.166, 0.191, 0.2], "by_temperature_w_per_m_k": {"100 K": 0.162, "150 K": 0.175, "200 K": 0.181, "250 K": 0.184, "300 K": 0.186, "400 K": 0.187, "500 K": 0.188, "600 K": 0.189}}, "dielectric_response": {"method": "Perturbation theory in r²SCAN+rVV10 by our DFT code, on one shifted k-point, with the ions' part from the harmonic modes at Γ. One soft mode can dominate that part in a cell.", "known_error": "These weren't checked against measurements, and defect levels in a quenched cell's gap can inflate them. In 99 chalcogenide cells the electronic constant was a median 6% above that of a method in VASP, and the static one 9%.", "electronic_dielectric_constant": 7.81, "static_dielectric_constant": 12.1, "mean_born_charges_e": {"Ge": 2.28, "P": 0.32, "S": -1.54, "Se": -1.45}}, "run_times": ["r²SCAN+rVV10 relaxation, perturbation theory with a field and Allen–Feldman sums in our DFT code (97 atoms): 570 s on 16 vCPUs (AMD EPYC)."]}